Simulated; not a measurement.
{"formula": "BaGdCuTe2Se", "space_group": "Cmcm", "property": "relaxed structure and formation energy", "method": {"name": "r²SCAN+rVV10", "program": "dft"}, "notes": ["A learned potential took the relaxation's first steps, and DFT finished it. No distortion of lower symmetry was looked for, except any that an order of spins or orbitals brings, so the crystal may be unstable against one.", "The values with spin–orbit coupling rest on a further run, with no atom moved and the spins started along c. All the others leave it out.", "The hull is built from a list of measured and predicted phases of these elements, in the same method. Most of those were relaxed by a learned potential and then loosely by DFT, which in a few left the potential's cell as it was.", "In our tests the cohesive energies of 22 transition metals missed by 0.4 eV per atom on average, and a compound carries its elements' errors in proportion.", "Our list of phases has no other structure of this formula, so none was compared.", "Without spin–orbit coupling, a narrow gap in r²SCAN+rVV10 of a compound of Sb, Te, Hg or Tl can be too wide as well as too narrow.", "With spin–orbit coupling a gap in r²SCAN+rVV10 is usually too narrow, so it needn't be nearer the real one than the gap without.", "r²SCAN+rVV10 can choose the wrong magnetic order, or give one to a crystal that really has none."], "caution": "Some of these results are doubtful; see the notes after them.", "structure": {"cell": {"a": 4.345, "b": 14.678, "c": 10.912}, "sites": [["Ba", "4c", 0, 0.27, 0.25], ["Gd", "4a", 0, 0, 0], ["Cu", "4c", 0, 0.5296, 0.25], ["Te", "8f", 0, 0.3586, 0.5626], ["Se", "4c", 0, 0.9382, 0.25]], "relaxed_in": "r²SCAN+rVV10", "before_relaxation": {"source": "a calculated one from the Open Quantum Materials Database", "space_group": "Cmcm", "cell": {"a": 4.334, "b": 14.981, "c": 10.915}, "sites": [["Ba", "4c", 0, 0.2685, 0.25], ["Gd", "4a", 0, 0, 0], ["Cu", "4c", 0, 0.5284, 0.25], ["Te", "8f", 0, 0.3595, 0.5621], ["Se", "4c", 0, 0.9359, 0.25]]}}, "values": {"formation_energy_eV_per_atom": -1.593, "energy_above_hull_meV_per_atom": 0, "cohesive_energy_eV_per_atom": 4.65, "band_gap_eV": 0.82, "gap_is_direct": false, "least_direct_gap_eV": 1.27, "density_g_per_cm3": 6.61, "volume_Å3_per_atom": 28.99, "magnetic_order": "antiferromagnetic", "kind_of_order_is_decided_in_this_method": false, "net_moment_μB_per_formula_unit": 0.0, "formation_energy_with_spin_orbit_eV_per_atom": -1.588, "band_gap_with_spin_orbit_eV": 0.66, "dimensions_of_bonding": 3, "is_polar": false, "nearest_neighbours_Å": {"Cu–Se": 2.55, "Cu–Te": 2.62, "Gd–Se": 2.87, "Ba–Se": 3.29}, "neighbours": {"Ba": "2 Se at 3.29 Å and 6 Te (4 at 3.53 and 2 at 3.65 Å)", "Gd": "2 Se at 2.87 Å and 4 Te at 3.08 Å [GdSe₂Te₄ octahedron]", "Cu": "2 Se at 2.55 Å and 2 Te at 2.62 Å [CuSe₂Te₂ tetrahedron, angles 103 to 117°]", "Te": "1 Cu at 2.62 Å, 2 Gd at 3.08 Å and 3 Ba (2 at 3.53 and 1 at 3.65 Å)", "Se": "2 Cu at 2.55 Å (117° apart), 2 Gd at 2.87 Å and 2 Ba at 3.29 Å"}, "shortest_distances_of_other_pairs_Å": {"Gd–Cu": 3.51, "Ba–Cu": 3.81}, "lowest_mixture_of_other_formulas": [{"formula": "BaGdCuTe3", "space_group": "Cmcm", "share_of_atoms": 0.667, "formation_energy_eV_per_atom": -1.468, "structure_is_from": "the Materials Project"}, {"formula": "BaGdCuSe3", "space_group": "Cmcm", "share_of_atoms": 0.333, "formation_energy_eV_per_atom": -1.838, "structure_is_from": "the Materials Project"}], "energy_above_that_mixture_meV_per_atom": -2}, "notes_on_the_results": {"notes": ["The lowest orders that were compared lie within 1 meV per magnetic atom of each other, so in this method the crystal would order only below about 10 K, if at all, unless other pairs of spins couple more strongly.", "Through its 6 Te and 2 Se, Ba shares faces with 2 Ba, edges with 4 Ba, 6 Gd and 3 Cu, and corners with 4 Gd and 4 Cu. Through its 4 Te and 2 Se, Gd shares edges with 6 Ba, 2 Gd and 4 Cu, and corners with 4 Ba and 2 Gd (Gd–Se–Gd 143°). Through its 2 Te and 2 Se, Cu shares edges with 3 Ba and 4 Gd, and corners with 4 Ba and 2 Cu (Cu–Se–Cu 117°).", "The formation energy is relative to bcc Ba, ferromagnetic hcp Gd, fcc Cu, trigonal Te and trigonal Se.", "The magnetic order is undecided, since the lowest states are too close to rank with confidence.", "The gap depends on the order: in r²SCAN+rVV10 and on the same k-points, another state, with a net moment of 7.0 μB per formula unit, has a gap that is 0.19 eV narrower.", "The band gap is indirect, from Γ to the zone-boundary point k = (0, 1, 0). The least direct gap lies at the zone-boundary point k = (0, 1, 0). Here k is in the reciprocal axes of the conventional cell."], "on_the_method": {"known_error": "On compounds with a large volume per atom in our tests, it missed measured formation enthalpies by 0.06 eV per atom and volumes by 1.7% on average. Its competing phases and elements may have used any of our builds. Put on one zero, their energies agreed within 0.13 meV per atom in nine of ten, but about one magnetic run in fifty ended in another state."}}, "run_times": {"relaxation_and_ground_state": ["The learned potential PET-OMat, first guess at the structure, which DFT may not use (12 atoms): 7 s on 4 vCPUs (AMD EPYC).", "r²SCAN+rVV10 single point (12 atoms, 48 k-points, spin-polarised): 39 s on 4 vCPUs (Intel Xeon).", "r²SCAN+rVV10 single point, 14 runs (spin-polarised): from 12 s (12 atoms, 80 k-points, light settings) to 69 s (24 atoms, 40 k-points, light settings) on 16 vCPUs, summing to 7.3 min.", "r²SCAN+rVV10 relaxation (12 atoms, 81 k-points, spin-polarised, 6 steps): 28 s on 16 vCPUs (Intel Xeon).", "r²SCAN+rVV10 single point with band energies, 5 runs (12 atoms, spin-polarised): from 16 s (48 k-points, bands at 10 k-points) to 47 s (120 k-points, bands at 96 k-points) on 16 vCPUs (Intel Xeon), summing to 2.6 min.", "r²SCAN+rVV10+SOC single point with band energies, 2 runs (12 atoms, 48 k-points): 40 s (bands at 10 k-points) and 48 s (with a search for the band edges over many further k-points) on 16 vCPUs (Intel Xeon).", "Together these used 3.2 vCPU-hours."]}}